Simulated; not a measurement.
{"formula": "Li2IrSi3", "space_group": "P6_3/mmc", "property": "surface energy and work function", "of": {"face": "(1 0 -1 1)", "terminations": ["Li, with Si (out of LiSi) at 0.69 Å and Ir at 1.04 Å beneath it as cut", "Li (out of LiSi), with 2 Si at 1.18 Å, Ir at 1.48 Å, 2 Si at 1.78 Å, Li at 2.33 Å, LiSi at 2.99 Å and Ir at 3.37 Å beneath it as cut"]}, "method": {"name": "r²SCAN on a slab", "program": "dft", "known_error": "In our r²SCAN tests, work functions were 0.2 eV too low on average and up to 0.7 (37 faces of 16 crystals), and five elements' mean surface energies within 21% of measurement; compounds' are untested."}, "notes": ["The surface stress is rough: in our test on one face of a metal, it went from 0.8 to 1.9 N/m with the mesh and the thickness.", "The cut isn't flat, but goes round some atoms.", "The cut breaks 33.5 Li–Si (2.80 to 2.91 Å), 11.2 Li–Li (3.02 Å), 8.9 Li–Ir (2.91 Å), 8.9 Si–Si (2.43 to 2.56 Å) and 6.7 Ir–Si (2.46 Å) bonds per nm², for the two new faces together.", "The slab's two sides differ, so its energy and stress are their means, and any pair of numbers is in the order of the terminations.", "The slab is bare and stoichiometric. A learned potential (PET-OMat) chose its cut and starting positions, from which r²SCAN relaxed it, with its middle held. A reconstruction may have been missed, and no other thickness was tried.", "The values leave out spin–orbit coupling."], "structure": {"cell": {"a": 4.983, "c": 7.87}, "sites": [["Li", "4f", "1/3", "2/3", 0.0582], ["Ir", "2a", 0, 0, 0], ["Si", "6h", 0.829, 0.658, 0.25]], "relaxed_in": "r²SCAN", "starting_structure": "a calculated one from the Open Quantum Materials Database", "slab": {"atoms": 36, "thickness_A": 11.4, "surface_cell": {"a": 4.98, "b": 9.31, "gamma": 74.5}}}, "values": {"mean_surface_energy_J_per_m2": 1.35, "work_function_eV": [3.86, 3.89], "mean_tensile_surface_stress_averaged_over_directions_N_per_m": 0.8, "outer_atoms_move_out_from_slab_middle_A": [{"Li": -0.13}, {"Li": -0.27}]}, "ground_state": {"method": "r²SCAN", "program": "dft", "energy_above_hull_meV_per_atom": 0, "magnetic_order": "none"}, "notes_on_the_results": {"notes": ["Another cut of this face gives 1.4 J/m², as the mean of its two sides."]}, "run_times": {"this_property": ["The learned potential PET-OMat, first guess at the structure, which DFT may not use (12 atoms): 12 s on 4 vCPUs (AMD EPYC).", "The learned potential PET-OMat, screening and relaxations of candidate slabs, 3 runs (at most 112 atoms): from 72 s (1 face) to 2.6 min (12 faces) on 16 vCPUs, summing to 5.2 min.", "r²SCAN relaxation in a fixed cell (36 atoms, 40 k-points, cell with vacuum, 6 steps): 2.7 min on 4 vCPUs (Intel Xeon Platinum 8375C).", "r²SCAN single point, 2 runs: 57 s (12 atoms, 1,232 k-points) and 81 s (36 atoms, 77 k-points, cell with vacuum) on 4 vCPUs (Intel Xeon).", "r²SCAN relaxation in a fixed cell, 3 runs (cell with vacuum): from 45 s (36 atoms, 32 k-points, 5 steps) to 54 s (36 atoms, 32 k-points, 6 steps) on 16 vCPUs (AMD EPYC), summing to 2.5 min.", "r²SCAN single point, 4 runs: from 21 s (24 atoms, 693 k-points) to 52 s (36 atoms, 66 k-points, cell with vacuum) on 16 vCPUs (AMD EPYC), summing to 2.9 min.", "r²SCAN single point (12 atoms, 1,188 k-points): 83 s on 4 vCPUs (AMD EPYC).", "Together these used 3.2 vCPU-hours.", "These runs were for 4 cuts of its faces together."]}}